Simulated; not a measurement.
{"material": "amorphous Si₄₂La₃₄Al₂₄ oxide", "family": "silicate glasses and oxynitrides", "design": {"base": "Si", "second": "La", "second_percent": 34, "third": "Al", "third_percent": 24, "fourth": null, "fourth_percent": 0, "nitrogen": 0}, "nominal_atomic_percent": {"Al": 8.86, "La": 12.55, "O": 63.1, "Si": 15.5}, "method": "One cell of this glass, which learned potentials quenched from the melt and DFT then relaxed. One cell's values scatter about the glass's. Springs kept the hot anions from pairing. So fast a quench leaves more disorder than a real glass has, and the composition may really crystallise or unmix. VASP then calculated the cells in r²SCAN+rVV10 at one k-point, without spin. A cell counts as relaxed if no force is over 0.15 eV/Å. A learned potential proposes how the ions follow a strain or a field, and directions in which it slides are pinned. That can leave one cell's modulus a fifth too high. The moduli are Voigt's averages, an upper bound. Neighbours are counted within 1.32 times the cation's usual distance to its three nearest anions, and their means are over the cations. The mean bond length averages each kind of bond's median. The formation energy is from the elements' crystals and molecules, whose runs had their own cutoff and k-meshes, with no correction. The electrons' responses are plain r²SCAN's. The spectrum is of independent electrons on a finer mesh, with the empty bands raised by HSE06's shift. Tauc's line is fitted where α is 30,000 to 200,000 per cm, and no gap is given where it ends well below the cells' lowest transitions. The index is at 633 nm, from ε∞ in a finite field, with that spectrum's dispersion.", "check_against_measurements": {"summary": "Against measurements on dense films and bulk glasses of oxides and oxynitrides, this method's mean error, and its root-mean-square error in a change, were: density 1% low and 5% (45 cases); Young's modulus 18% low and 21% (29 cases); index 1% high and 3% (34 cases); dielectric constant κ 3% low and 37% (76 cases); Tauc gap 13% low and 23% (31 cases, and 1 with no value). Over amorphous materials of all sorts, they were 1% high and 2% for 50 bond lengths, and 1% high and 13% for 53 coordination numbers. No formation energy or thermal conductivity was compared.", "properties": {"density": {"bar": "met", "least_change_taken_as_resolved": "12%"}, "Young's modulus": {"bar": "missed, with an error in a change of 21% (23% among films), against a bar of 11% and 64% for predicting no change", "least_change_taken_as_resolved": "26%"}, "refractive index": {"bar": "missed, with an error in a change of 4.1% among films, against a bar of 3.5% and 19% for predicting no change", "least_change_taken_as_resolved": "7%"}, "dielectric constant κ": {"bar": "missed, with an error in a change of 37% (45% among films), against a bar of 15% and 90% for predicting no change", "least_change_taken_as_resolved": "57%"}, "Tauc gap": {"bar": "missed, with an error in a change of 23%, against a bar of 9% and 39% for predicting no change", "least_change_taken_as_resolved": "26%"}, "mean bond length": {"bar": "missed, with an error in a change of 2.7% among films, against a bar of 2% and 22% for predicting no change", "least_change_taken_as_resolved": "4%"}, "mean coordination number": {"bar": "missed, with an error in a change of 13% (15% among films), against a bar of 10% and 69% for predicting no change", "least_change_taken_as_resolved": "17%"}}}, "known_limit": "In the comparison with measurements, five of nine films with much La or Zr had a calculated κ of 1.6 to 1.8 times the measured one, though two of LaLuO₃ had a third too little. So a rise in κ that comes from adding either may not be real.", "atoms_in_the_cell": {"Al": 9, "La": 13, "O": 65, "Si": 16}, "density_g_per_cm3": 4.145, "youngs_modulus_gpa": 69.506, "mean_coordination": 5.237, "mean_bond_length_angstrom": 2.103, "formation_energy_ev_per_atom": -3.343, "static_dielectric_constant": 11.787, "refractive_index": 1.749, "tauc_gap_ev": 6.356, "bulk_modulus_gpa": 64.083, "shear_modulus_gpa": 26.343, "electronic_dielectric_constant": 3.008, "hse06_gap_between_levels_at_gamma_ev": 5.599, "failures": [], "structure_from_the_learned_potential": {"cubic_cell_side_angstrom": 11.245, "positions_angstrom": {"Al": [[1.112, 3.559, 11.128], [10.08, 4.14, 5.07], [5.955, 11.067, 7.817], [5.78, 6.522, 9.935], [4.415, 8.864, 1.931], [3.703, 5.562, 1.313], [5.395, 9.624, 10.52], [6.812, 8.605, 5.842], [2.481, 6.69, 3.392]], "La": [[8.104, 5.685, 7.4], [4.574, 3.651, 3.79], [4.714, 0.458, 5.11], [5.467, 3.311, 8.132], [9.873, 1.358, 6.557], [9.185, 3.455, 10.259], [1.657, 8.885, 11.173], [7.391, 1.16, 2.012], [1.996, 4.483, 6.66], [8.772, 7.743, 10.896], [1.933, 8.364, 6.565], [8.261, 5.528, 2.612], [10.523, 10.53, 3.212]], "O": [[2.508, 4.643, 0.172], [7.858, 7.665, 1.801], [9.014, 10.104, 9.998], [3.787, 7.228, 1.984], [10.03, 3.884, 3.346], [6.053, 2.651, 5.759], [10.873, 8.381, 9.664], [2.391, 0.648, 8.69], [6.154, 10.133, 6.347], [0.35, 10.848, 10.02], [5.821, 3.271, 10.463], [9.984, 1.401, 2.284], [2.517, 0.498, 3.866], [4.386, 4.877, 5.9], [9.382, 10.402, 5.401], [3.445, 6.831, 7.283], [6.935, 5.682, 11.055], [10.701, 8.143, 5.97], [10.334, 10.081, 7.702], [11.022, 3.478, 0.986], [7.489, 0.319, 8.5], [1.045, 2.551, 3.105], [5.217, 4.639, 1.486], [1.525, 6.483, 9.877], [10.615, 8.72, 1.115], [7.327, 8.494, 4.198], [9.678, 5.852, 5.201], [6.302, 8.17, 10.128], [6.631, 10.815, 10.926], [6.02, 9.439, 2.038], [5.93, 7.111, 6.085], [3.247, 10.325, 6.69], [8.38, 10.24, 2.432], [3.553, 7.162, 4.774], [1.256, 7.146, 2.076], [0.262, 0.931, 5.005], [3.114, 4.418, 8.797], [4.126, 6.258, 10.604], [0.438, 6.031, 7.581], [1.061, 6.402, 4.739], [8.523, 1.322, 10.834], [1.319, 9.393, 4.366], [2.676, 2.562, 5.228], [10.263, 7.566, 3.422], [3.778, 9.675, 3.335], [0.03, 3.411, 6.02], [8.597, 3.558, 5.839], [2.946, 5.056, 2.868], [3.996, 9.411, 0.298], [10.074, 6.188, 1.156], [4.932, 1.152, 7.437], [1.439, 1.938, 10.695], [0.286, 4.302, 9.726], [8.061, 1.554, 4.341], [4.755, 10.312, 8.961], [9.715, 6.006, 9.373], [7.683, 3.634, 1.12], [11.052, 1.642, 8.549], [8.288, 8.369, 6.879], [1.507, 10.26, 1.918], [2.347, 9.277, 8.871], [6.991, 4.085, 3.865], [5.4, 1.571, 3.136], [7.992, 3.665, 8.413], [6.112, 5.722, 8.447]], "Si": [[3.2, 10.528, 8.294], [9.585, 9.25, 6.466], [7.406, 8.965, 2.666], [6.345, 4.226, 0.367], [10.491, 9.877, 9.318], [10.8, 6.969, 4.838], [2.265, 10.199, 3.336], [10.917, 7.348, 1.906], [2.839, 5.454, 9.973], [10.82, 2.762, 2.421], [7.392, 2.893, 4.911], [1.55, 1.714, 4.418], [4.416, 6.508, 6.023], [1.003, 1.047, 9.452], [0.105, 5.841, 9.133], [7.887, 0.093, 10.058]]}}, "structure_relaxed_by_dft": {"cubic_cell_side_angstrom": 11.233, "positions_angstrom": {"Al": [[1.116, 3.57, 11.121], [10.059, 4.127, 5.064], [5.954, 11.046, 7.813], [5.775, 6.519, 9.905], [4.419, 8.857, 1.944], [3.699, 5.565, 1.314], [5.394, 9.61, 10.501], [6.813, 8.59, 5.842], [2.464, 6.676, 3.395]], "La": [[8.097, 5.672, 7.379], [4.565, 3.655, 3.784], [4.7, 0.457, 5.12], [5.464, 3.297, 8.148], [9.852, 1.346, 6.547], [9.198, 3.445, 10.235], [1.677, 8.871, 11.16], [7.383, 1.157, 2.011], [1.979, 4.49, 6.639], [8.753, 7.721, 10.88], [1.918, 8.363, 6.573], [8.252, 5.533, 2.617], [10.528, 10.51, 3.18]], "O": [[2.513, 4.651, 0.168], [7.833, 7.658, 1.79], [9.008, 10.079, 9.979], [3.779, 7.225, 1.991], [10.008, 3.874, 3.343], [6.032, 2.648, 5.763], [10.873, 8.345, 9.643], [2.371, 0.661, 8.673], [6.144, 10.116, 6.34], [0.343, 10.836, 10.02], [5.798, 3.269, 10.464], [9.966, 1.398, 2.28], [2.522, 0.494, 3.88], [4.367, 4.876, 5.885], [9.375, 10.391, 5.388], [3.446, 6.842, 7.29], [6.934, 5.68, 11.026], [10.684, 8.128, 5.958], [10.346, 10.066, 7.692], [11.01, 3.482, 0.983], [7.49, 0.323, 8.484], [1.041, 2.535, 3.099], [5.222, 4.655, 1.494], [1.529, 6.501, 9.873], [10.607, 8.711, 1.103], [7.347, 8.467, 4.203], [9.649, 5.838, 5.186], [6.315, 8.164, 10.096], [6.629, 10.803, 10.91], [6.015, 9.455, 2.066], [5.926, 7.099, 6.065], [3.237, 10.323, 6.676], [8.382, 10.227, 2.435], [3.531, 7.16, 4.775], [1.252, 7.127, 2.072], [0.267, 0.917, 5.012], [3.108, 4.423, 8.775], [4.129, 6.261, 10.586], [0.444, 6.052, 7.565], [1.05, 6.376, 4.733], [8.53, 1.319, 10.82], [1.316, 9.369, 4.365], [2.679, 2.562, 5.228], [10.245, 7.551, 3.409], [3.792, 9.661, 3.359], [0.033, 3.404, 6.004], [8.587, 3.542, 5.846], [2.935, 5.048, 2.863], [4.009, 9.385, 0.3], [10.051, 6.174, 1.139], [4.916, 1.135, 7.451], [1.438, 1.949, 10.689], [0.298, 4.332, 9.724], [8.049, 1.544, 4.349], [4.75, 10.297, 8.951], [9.691, 6.009, 9.342], [7.681, 3.632, 1.122], [11.01, 1.653, 8.561], [8.28, 8.368, 6.892], [1.536, 10.241, 1.921], [2.34, 9.288, 8.866], [6.983, 4.093, 3.876], [5.414, 1.581, 3.149], [7.983, 3.659, 8.406], [6.102, 5.708, 8.42]], "Si": [[3.199, 10.538, 8.283], [9.58, 9.242, 6.459], [7.403, 8.955, 2.673], [6.345, 4.231, 0.369], [10.491, 9.849, 9.31], [10.78, 6.954, 4.829], [2.279, 10.181, 3.35], [10.902, 7.332, 1.891], [2.838, 5.462, 9.955], [10.804, 2.762, 2.413], [7.375, 2.886, 4.917], [1.547, 1.711, 4.42], [4.407, 6.509, 6.021], [0.985, 1.052, 9.453], [0.104, 5.87, 9.121], [7.891, 0.087, 10.044]]}}, "run_times": ["melt and quench on the learned potential PET-MAD-S 1.6 (with VASP's single points, to correct its pressure), 6 runs (103 atoms): 8,447 to 18,039 s each on 4 vCPUs (AMD EPYC).", "r²SCAN+rVV10 relaxation in VASP, 6 runs (103 atoms): 518 to 877 s each on 16 vCPUs (AMD EPYC).", "r²SCAN response to a field in VASP, 4 runs (103 atoms): 1,556 to 2,896 s each on 16 vCPUs (AMD EPYC).", "r²SCAN+rVV10 force constants in VASP, 4 runs (103 atoms): 621 to 1,210 s each on 16 vCPUs (AMD EPYC).", "r²SCAN+rVV10 elastic constants in VASP, 6 runs (103 atoms): 1,532 to 3,199 s each on 16 vCPUs (AMD EPYC).", "HSE06 levels in VASP, 4 runs (103 atoms): 279 to 335 s each on 16 vCPUs (AMD EPYC).", "r²SCAN optical spectrum in VASP, 4 runs (103 atoms): 569 to 1,021 s each on 16 vCPUs (AMD EPYC, Intel Xeon)."]}